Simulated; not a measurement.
{"material": "amorphous Ti₁O₁.₂₂N₀.₅₂ on GaN", "family": "amorphous insulators on GaN and silicon carbide", "design": {"channel": "GaN", "host": "Ti", "guest": null, "share": 0.1, "nitrogen": 0.3}, "what": "one periodic stack of amorphous Ti₁O₁.₂₂N₀.₅₂ and GaN(0001), with two interfaces", "formula": "Ga120Ti42H18N144O57", "method": "Quenched from the melt with the learned potential PET-MAD, and partly relaxed in r²SCAN with the channel's inner planes held. The barriers use this stack's line-up, HSE06 edges for the channel, and dielectric-dependent PBE0 edges for the vibrating glass. The channel is two mirrored halves, whose backs are capped with hydrogen and face each other across a gap.", "check_against_measurements": {"summary": "Barriers for holes were compared with 18 photoemission values from three groups, mostly of simple oxides on GaN. A change of insulator within one group's values was 0.63 eV off, against 1.03 eV for predicting no change, but among the metal oxides alone it was hardly better than predicting no change. Barriers for electrons failed the same check (1.6 eV off, no better than no change), and oxynitrides, the interface's own dipole and the other properties are unchecked.", "properties": {"barrier for holes": {"bar": "missed, with an error in a change of 0.63 eV, where 0.5 was allowed and predicting no change gives 1.03", "least_change_taken_as_resolved": "0.65 eV"}}, "failed": {"barrier for electrons": "an error in a change of 1.63 eV, against a bar of 0.50 and 1.60 for predicting no change"}}, "known_limit": "Against 12 measured cases on GaN and SiC, ten of this method's conduction edges were within about 0.8 eV, as often high as low. MgO's was about 3 eV too low, and that of an oxide of Al and Ti 1.5 eV too high. So a change in the barrier for electrons between insulators was no better than predicting none.", "caveats": ["By our own rule, a cell is partly crystallised if its cations' strongest Bragg peak is over half a perfect crystal's. Glassy ones have 0.15 to 0.4 of it, and some lie between.", "The hybrid's gaps of these glasses can miss those of real films by about 2 eV either way. Silica's is 9.9 eV against a measured 8.9 (Afanas'ev and Stesmans, 2000), and MgO's barriers on GaN are 2.3 eV for holes and 0.1 for electrons, against a measured 1.2 and 2.8 (Supardan and colleagues, 2019)."], "against_photoemission": "This very pair wasn't compared. In the check's TiO₂ on GaN, the insulator's conduction edge over the channel's valence edge is 0.53 eV above one group's measured value, and the barrier for holes is 0.34 eV above one group's measured value. Nitrogen moves the valence edge, and this design may miss by another amount.", "quench_ps": 13.8, "partly_crystallised": false, "strongest_bragg_peak_of_the_cations": 0.163, "barriers_ev": {"electrons": -0.014, "holes": -0.055}, "r2scan_gap_at_one_k_point_ev": 1.817, "largest_force_left_ev_angstrom": 0.159, "structure_from_learned_potential": {"lattice_angstrom": [[9.567, 5.524, 0.0], [-9.567, 5.524, 0.0], [0.0, 0.0, 46.059]], "sites_fractional": [["Ga", 0.9979, 0.5016, 0.6078], ["Ga", 0.1648, 0.8378, 0.6103], ["Ga", 0.9969, 0.0049, 0.6085], ["Ga", 0.1632, 0.3347, 0.6096], ["Ga", 0.3298, 0.6698, 0.6071], ["Ga", 0.3284, 0.1711, 0.6114], ["Ga", 0.4965, 0.5034, 0.6093], ["Ga", 0.6612, 0.8357, 0.6101], ["Ga", 0.4975, 0.0033, 0.6111], ["Ga", 0.6641, 0.3349, 0.6071], ["Ga", 0.8273, 0.6639, 0.6089], ["Ga", 0.8274, 0.1665, 0.6092], ["N", 0.1631, 0.6705, 0.5953], ["N", 0.3322, 0.0053, 0.5959], ["N", 0.1638, 0.1685, 0.5951], ["N", 0.3301, 0.5007, 0.5951], ["N", 0.4972, 0.8377, 0.595], ["N", 0.496, 0.3364, 0.5958], ["N", 0.6623, 0.6698, 0.5956], ["N", 0.8277, 0.0, 0.5954], ["N", 0.6623, 0.1673, 0.5948], ["N", 0.8317, 0.5019, 0.5939], ["N", 0.9947, 0.8344, 0.5958], ["N", 0.9969, 0.3325, 0.5951], ["Ga", 0.1661, 0.6676, 0.5527], ["Ga", 0.3337, 0.001, 0.5536], ["Ga", 0.1669, 0.1669, 0.553], ["Ga", 0.3329, 0.4995, 0.5527], ["Ga", 0.5003, 0.8348, 0.5529], ["Ga", 0.4988, 0.3333, 0.5531], ["Ga", 0.6661, 0.6673, 0.553], ["Ga", 0.8324, 0.9997, 0.5529], ["Ga", 0.6658, 0.166, 0.5527], ["Ga", 0.8333, 0.5005, 0.5522], ["Ga", 0.9996, 0.8334, 0.5532], ["Ga", 0.9998, 0.3328, 0.5528], ["N", 0.0, 0.5, 0.5389], ["N", 0.1667, 0.8333, 0.5389], ["N", 0.0, 0.0, 0.5389], ["N", 0.1667, 0.3333, 0.5389], ["N", 0.3333, 0.6667, 0.5389], ["N", 0.3333, 0.1667, 0.5389], ["N", 0.5, 0.5, 0.5389], ["N", 0.6667, 0.8333, 0.5389], ["N", 0.5, 0.0, 0.5389], ["N", 0.6667, 0.3333, 0.5389], ["N", 0.8333, 0.6667, 0.5389], ["N", 0.8333, 0.1667, 0.5389], ["Ga", 0.0, 0.5, 0.4964], ["Ga", 0.1667, 0.8333, 0.4964], ["Ga", 0.0, 0.0, 0.4964], ["Ga", 0.1667, 0.3333, 0.4964], ["Ga", 0.3333, 0.6667, 0.4964], ["Ga", 0.3333, 0.1667, 0.4964], ["Ga", 0.5, 0.5, 0.4964], ["Ga", 0.6667, 0.8333, 0.4964], ["Ga", 0.5, 0.0, 0.4964], ["Ga", 0.6667, 0.3333, 0.4964], ["Ga", 0.8333, 0.6667, 0.4964], ["Ga", 0.8333, 0.1667, 0.4964], ["N", 0.1667, 0.6667, 0.4825], ["N", 0.3333, 1.0, 0.4825], ["N", 0.1667, 0.1667, 0.4825], ["N", 0.3333, 0.5, 0.4825], ["N", 0.5, 0.8333, 0.4825], ["N", 0.5, 0.3333, 0.4825], ["N", 0.6667, 0.6667, 0.4825], ["N", 0.8333, 1.0, 0.4825], ["N", 0.6667, 0.1667, 0.4825], ["N", 0.8333, 0.5, 0.4825], ["N", 0.0, 0.8333, 0.4825], ["N", 1.0, 0.3333, 0.4825], ["Ga", 0.1667, 0.6667, 0.44], ["Ga", 0.3333, 1.0, 0.44], ["Ga", 0.1667, 0.1667, 0.44], ["Ga", 0.3333, 0.5, 0.44], ["Ga", 0.5, 0.8333, 0.44], ["Ga", 0.5, 0.3333, 0.44], ["Ga", 0.6667, 0.6667, 0.44], ["Ga", 0.8333, 1.0, 0.44], ["Ga", 0.6667, 0.1667, 0.44], ["Ga", 0.8333, 0.5, 0.44], ["Ga", 0.0, 0.8333, 0.44], ["Ga", 1.0, 0.3333, 0.44], ["N", 0.0, 0.5, 0.4261], ["N", 0.1667, 0.8333, 0.4261], ["N", 0.0, 0.0, 0.4261], ["N", 0.1667, 0.3333, 0.4261], ["N", 0.3333, 0.6667, 0.4261], ["N", 0.3333, 0.1667, 0.4261], ["N", 0.5, 0.5, 0.4261], ["N", 0.6667, 0.8333, 0.4261], ["N", 0.5, 0.0, 0.4261], ["N", 0.6667, 0.3333, 0.4261], ["N", 0.8333, 0.6667, 0.4261], ["N", 0.8333, 0.1667, 0.4261], ["Ga", 0.0, 0.5, 0.3836], ["Ga", 0.1667, 0.8333, 0.3836], ["Ga", 0.0, 0.0, 0.3836], ["Ga", 0.1667, 0.3333, 0.3836], ["Ga", 0.3333, 0.6667, 0.3836], ["Ga", 0.3333, 0.1667, 0.3836], ["Ga", 0.5, 0.5, 0.3836], ["Ga", 0.6667, 0.8333, 0.3836], ["Ga", 0.5, 0.0, 0.3836], ["Ga", 0.6667, 0.3333, 0.3836], ["Ga", 0.8333, 0.6667, 0.3836], ["Ga", 0.8333, 0.1667, 0.3836], ["N", 0.1667, 0.6667, 0.3697], ["N", 0.3333, 1.0, 0.3697], ["N", 0.1667, 0.1667, 0.3697], ["N", 0.3333, 0.5, 0.3697], ["N", 0.5, 0.8333, 0.3697], ["N", 0.5, 0.3333, 0.3697], ["N", 0.6667, 0.6667, 0.3697], ["N", 0.8333, 1.0, 0.3697], ["N", 0.6667, 0.1667, 0.3697], ["N", 0.8333, 0.5, 0.3697], ["N", 0.0, 0.8333, 0.3697], ["N", 1.0, 0.3333, 0.3697], ["H", 0.3333, 1.0, 0.3476], ["H", 0.1667, 0.1667, 0.3476], ["H", 0.3333, 0.5, 0.3476], ["H", 0.5, 0.8333, 0.3476], ["H", 0.6667, 0.6667, 0.3476], ["H", 0.6667, 0.1667, 0.3476], ["H", 0.8333, 0.5, 0.3476], ["H", 0.0, 0.8333, 0.3476], ["H", 1.0, 0.3333, 0.3476], ["Ga", 0.0003, 0.5086, 0.0005], ["Ga", 0.1649, 0.8356, 0.9997], ["Ga", 0.0004, 0.002, 0.0016], ["Ga", 0.1674, 0.3387, 0.9994], ["Ga", 0.3379, 0.6734, 0.9998], ["Ga", 0.3334, 0.1694, 0.0002], ["Ga", 0.4985, 0.4998, 0.9996], ["Ga", 0.6668, 0.8323, 0.0014], ["Ga", 0.5084, 0.0027, 0.9975], ["Ga", 0.6693, 0.3348, 0.0016], ["Ga", 0.8304, 0.6692, 0.9986], ["Ga", 0.8354, 0.1664, 0.0032], ["N", 0.1696, 0.6723, 0.0141], ["N", 0.3381, 0.002, 0.0115], ["N", 0.1675, 0.1717, 0.0144], ["N", 0.3335, 0.5036, 0.0139], ["N", 0.5021, 0.8376, 0.0142], ["N", 0.501, 0.3334, 0.0138], ["N", 0.6649, 0.6647, 0.0145], ["N", 0.8329, 0.9981, 0.0151], ["N", 0.6674, 0.1663, 0.0147], ["N", 0.8337, 0.5045, 0.0139], ["N", 0.9981, 0.8343, 0.0143], ["N", 0.0012, 0.3399, 0.0137], ["Ga", 0.1675, 0.6676, 0.0564], ["Ga", 0.3345, 0.0001, 0.0554], ["Ga", 0.167, 0.1677, 0.0565], ["Ga", 0.3336, 0.5007, 0.0561], ["Ga", 0.5001, 0.8341, 0.0563], ["Ga", 0.5, 0.3336, 0.0563], ["Ga", 0.6667, 0.666, 0.0564], ["Ga", 0.8331, 0.999, 0.0572], ["Ga", 0.6658, 0.1658, 0.0567], ["Ga", 0.8338, 0.5011, 0.0564], ["Ga", 0.9994, 0.8328, 0.0564], ["Ga", 0.0011, 0.335, 0.0564], ["N", 0.0, 0.5, 0.0703], ["N", 0.1667, 0.8333, 0.0703], ["N", 0.0, 0.0, 0.0703], ["N", 0.1667, 0.3333, 0.0703], ["N", 0.3333, 0.6667, 0.0703], ["N", 0.3333, 0.1667, 0.0703], ["N", 0.5, 0.5, 0.0703], ["N", 0.6667, 0.8333, 0.0703], ["N", 0.5, 0.0, 0.0703], ["N", 0.6667, 0.3333, 0.0703], ["N", 0.8333, 0.6667, 0.0703], ["N", 0.8333, 0.1667, 0.0703], ["Ga", 0.0, 0.5, 0.1128], ["Ga", 0.1667, 0.8333, 0.1128], ["Ga", 0.0, 0.0, 0.1128], ["Ga", 0.1667, 0.3333, 0.1128], ["Ga", 0.3333, 0.6667, 0.1128], ["Ga", 0.3333, 0.1667, 0.1128], ["Ga", 0.5, 0.5, 0.1128], ["Ga", 0.6667, 0.8333, 0.1128], ["Ga", 0.5, 0.0, 0.1128], ["Ga", 0.6667, 0.3333, 0.1128], ["Ga", 0.8333, 0.6667, 0.1128], ["Ga", 0.8333, 0.1667, 0.1128], ["N", 0.1667, 0.6667, 0.1267], ["N", 0.3333, 1.0, 0.1267], ["N", 0.1667, 0.1667, 0.1267], ["N", 0.3333, 0.5, 0.1267], ["N", 0.5, 0.8333, 0.1267], ["N", 0.5, 0.3333, 0.1267], ["N", 0.6667, 0.6667, 0.1267], ["N", 0.8333, 1.0, 0.1267], ["N", 0.6667, 0.1667, 0.1267], ["N", 0.8333, 0.5, 0.1267], ["N", 0.0, 0.8333, 0.1267], ["N", 1.0, 0.3333, 0.1267], ["Ga", 0.1667, 0.6667, 0.1692], ["Ga", 0.3333, 1.0, 0.1692], ["Ga", 0.1667, 0.1667, 0.1692], ["Ga", 0.3333, 0.5, 0.1692], ["Ga", 0.5, 0.8333, 0.1692], ["Ga", 0.5, 0.3333, 0.1692], ["Ga", 0.6667, 0.6667, 0.1692], ["Ga", 0.8333, 1.0, 0.1692], ["Ga", 0.6667, 0.1667, 0.1692], ["Ga", 0.8333, 0.5, 0.1692], ["Ga", 0.0, 0.8333, 0.1692], ["Ga", 1.0, 0.3333, 0.1692], ["N", 0.0, 0.5, 0.1831], ["N", 0.1667, 0.8333, 0.1831], ["N", 0.0, 0.0, 0.1831], ["N", 0.1667, 0.3333, 0.1831], ["N", 0.3333, 0.6667, 0.1831], ["N", 0.3333, 0.1667, 0.1831], ["N", 0.5, 0.5, 0.1831], ["N", 0.6667, 0.8333, 0.1831], ["N", 0.5, 0.0, 0.1831], ["N", 0.6667, 0.3333, 0.1831], ["N", 0.8333, 0.6667, 0.1831], ["N", 0.8333, 0.1667, 0.1831], ["Ga", 0.0, 0.5, 0.2256], ["Ga", 0.1667, 0.8333, 0.2256], ["Ga", 0.0, 0.0, 0.2256], ["Ga", 0.1667, 0.3333, 0.2256], ["Ga", 0.3333, 0.6667, 0.2256], ["Ga", 0.3333, 0.1667, 0.2256], ["Ga", 0.5, 0.5, 0.2256], ["Ga", 0.6667, 0.8333, 0.2256], ["Ga", 0.5, 0.0, 0.2256], ["Ga", 0.6667, 0.3333, 0.2256], ["Ga", 0.8333, 0.6667, 0.2256], ["Ga", 0.8333, 0.1667, 0.2256], ["N", 0.1667, 0.6667, 0.2395], ["N", 0.3333, 1.0, 0.2395], ["N", 0.1667, 0.1667, 0.2395], ["N", 0.3333, 0.5, 0.2395], ["N", 0.5, 0.8333, 0.2395], ["N", 0.5, 0.3333, 0.2395], ["N", 0.6667, 0.6667, 0.2395], ["N", 0.8333, 1.0, 0.2395], ["N", 0.6667, 0.1667, 0.2395], ["N", 0.8333, 0.5, 0.2395], ["N", 0.0, 0.8333, 0.2395], ["N", 1.0, 0.3333, 0.2395], ["H", 0.3333, 1.0, 0.2616], ["H", 0.1667, 0.1667, 0.2616], ["H", 0.3333, 0.5, 0.2616], ["H", 0.5, 0.8333, 0.2616], ["H", 0.6667, 0.6667, 0.2616], ["H", 0.6667, 0.1667, 0.2616], ["H", 0.8333, 0.5, 0.2616], ["H", 0.0, 0.8333, 0.2616], ["H", 1.0, 0.3333, 0.2616], ["O", 0.1492, 0.1548, 0.9171], ["N", 0.3412, 0.6897, 0.958], ["N", 0.318, 0.9934, 0.7072], ["N", 0.1605, 0.8642, 0.6511], ["Ti", 0.9819, 0.4315, 0.8928], ["O", 0.4862, 0.811, 0.7002], ["Ti", 0.3319, 0.0171, 0.6659], ["Ti", 0.982, 0.8351, 0.6622], ["O", 0.4703, 0.8862, 0.894], ["O", 0.3072, 0.0101, 0.9157], ["O", 0.6205, 0.1818, 0.9084], ["O", 0.8143, 0.0037, 0.6937], ["O", 0.5808, 0.2864, 0.8049], ["O", 0.5596, 0.0072, 0.9568], ["Ti", 0.0144, 0.1208, 0.8764], ["O", 0.1713, 0.5538, 0.9064], ["Ti", 0.3616, 0.6382, 0.7318], ["Ti", 0.7443, 0.2745, 0.7234], ["N", 0.8159, 0.6556, 0.6506], ["O", 0.7687, 0.9285, 0.7917], ["O", 0.0104, 0.0272, 0.9614], ["O", 0.358, 0.5412, 0.6977], ["O", 0.8055, 0.8287, 0.7469], ["Ti", 0.4576, 0.0485, 0.8941], ["Ti", 0.7177, 0.1966, 0.9414], ["O", 0.9088, 0.3234, 0.9235], ["O", 0.4496, 0.8539, 0.8253], ["Ti", 0.3196, 0.3367, 0.94], ["Ti", 0.5386, 0.4305, 0.7352], ["Ti", 0.2858, 0.4269, 0.8695], ["O", 0.6993, 0.5755, 0.758], ["N", 0.9807, 0.8317, 0.7014], ["N", 0.8092, 0.1574, 0.6508], ["Ti", 0.847, 0.3419, 0.666], ["O", 0.6787, 0.5825, 0.7043], ["O", 0.6941, 0.3122, 0.9627], ["Ti", 0.6417, 0.9955, 0.6729], ["N", 0.0839, 0.3149, 0.8744], ["O", 0.6842, 0.3563, 0.6472], ["Ti", 0.1317, 0.8493, 0.725], ["Ti", 0.8357, 0.6931, 0.7277], ["O", 0.8444, 0.1493, 0.9632], ["N", 0.1051, 0.9723, 0.7512], ["O", 0.3162, 0.1077, 0.8096], ["N", 0.4912, 0.7647, 0.7638], ["O", 0.9836, 0.9206, 0.8072], ["N", 0.485, 0.4825, 0.9585], ["O", 0.7596, 0.4002, 0.6965], ["Ti", 0.3984, 0.8304, 0.7861], ["O", 0.8472, 0.3331, 0.8647], ["O", 0.6422, 0.8008, 0.9617], ["N", 0.9842, 0.6665, 0.7398], ["O", 0.376, 0.611, 0.8589], ["Ti", 0.491, 0.796, 0.8592], ["N", 0.9389, 0.594, 0.8955], ["Ti", 0.0118, 0.8028, 0.875], ["O", 0.6597, 0.6797, 0.808], ["Ti", 0.176, 0.535, 0.9441], ["Ti", 0.9708, 0.6869, 0.9381], ["N", 0.2046, 0.6976, 0.7902], ["O", 0.6271, 0.089, 0.7101], ["O", 0.1192, 0.7939, 0.8422], ["Ti", 0.4644, 0.1809, 0.7749], ["O", 0.8386, 0.7199, 0.8585], ["O", 0.3341, 0.6573, 0.6469], ["O", 0.1699, 0.3213, 0.6495], ["Ti", 0.7827, 0.3665, 0.785], ["O", 0.819, 0.2543, 0.8071], ["O", 0.6659, 0.5554, 0.9066], ["N", 0.9231, 0.2863, 0.6997], ["O", 0.6278, 0.8333, 0.6509], ["N", 0.1645, 0.3526, 0.9567], ["N", 0.2663, 0.7586, 0.7359], ["N", 0.0888, 0.9964, 0.8618], ["O", 0.1736, 0.4894, 0.7423], ["N", 0.0418, 0.169, 0.7582], ["O", 0.8961, 0.3565, 0.7525], ["O", 0.3721, 0.2632, 0.7565], ["Ti", 0.6343, 0.7071, 0.7699], ["O", 0.3437, 0.3313, 0.8461], ["Ti", 0.2982, 0.3121, 0.6743], ["Ti", 0.0778, 0.6218, 0.8195], ["O", 0.0822, 0.4675, 0.832], ["Ti", 0.5065, 0.8157, 0.938], ["Ti", 0.9347, 0.2835, 0.8385], ["O", 0.0174, 0.8538, 0.9141], ["Ti", 0.9516, 0.1352, 0.6758], ["N", 0.6275, 0.2984, 0.7512], ["Ti", 0.7825, 0.8486, 0.8243], ["Ti", 0.6697, 0.5023, 0.6676], ["Ti", 0.0429, 0.3062, 0.73], ["Ti", 0.6302, 0.634, 0.9388], ["O", 0.1285, 0.8458, 0.9603], ["N", 0.1399, 0.2251, 0.7043], ["N", 0.4975, 0.0089, 0.6531], ["Ti", 0.9903, 0.1567, 0.9395], ["O", 0.91, 0.0984, 0.8436], ["O", 0.5057, 0.516, 0.6516], ["O", 0.9859, 0.4775, 0.6476], ["N", 0.8179, 0.6633, 0.9571], ["O", 0.98, 0.0009, 0.6494], ["O", 0.3543, 0.4136, 0.9043], ["Ti", 0.0762, 0.5908, 0.7586], ["Ti", 0.1686, 0.0117, 0.9362], ["Ti", 0.4641, 0.2641, 0.8387], ["O", 0.4464, 0.0051, 0.7657], ["O", 0.0298, 0.5602, 0.9599], ["Ti", 0.1507, 0.9704, 0.8267], ["O", 0.6705, 0.8471, 0.8537], ["N", 0.326, 0.1812, 0.6533], ["Ti", 0.9479, 0.9795, 0.7698], ["N", 0.9297, 0.5426, 0.794], ["O", 0.4284, 0.1126, 0.8607], ["O", 0.4524, 0.3508, 0.7015], ["O", 0.5458, 0.7117, 0.9143], ["O", 0.6216, 0.3977, 0.8563], ["Ti", 0.7554, 0.541, 0.8772], ["Ti", 0.1891, 0.1578, 0.7388], ["Ti", 0.4631, 0.6717, 0.6697], ["O", 0.8901, 0.0687, 0.9072], ["O", 0.4684, 0.5451, 0.7485], ["O", 0.3078, 0.172, 0.96], ["Ti", 0.426, 0.9273, 0.7239]]}, "structure_after_r2scan": {"lattice_angstrom": [[9.567, 5.524, 0.0], [-9.567, 5.524, 0.0], [0.0, 0.0, 46.059]], "sites_fractional": [["Ga", 0.0009, 0.4994, 0.608], ["Ga", 0.1681, 0.8355, 0.61], ["Ga", 1.0, 0.0013, 0.6084], ["Ga", 0.1676, 0.3321, 0.61], ["Ga", 0.3329, 0.6667, 0.6075], ["Ga", 0.3318, 0.1679, 0.6117], ["Ga", 0.5007, 0.5008, 0.6093], ["Ga", 0.6635, 0.8327, 0.6099], ["Ga", 0.5008, 0.0005, 0.6108], ["Ga", 0.668, 0.3332, 0.6075], ["Ga", 0.8314, 0.6625, 0.6088], ["Ga", 0.8312, 0.1643, 0.6088], ["N", 0.1666, 0.6679, 0.5954], ["N", 0.3353, 0.003, 0.5958], ["N", 0.1669, 0.1659, 0.5953], ["N", 0.3337, 0.4984, 0.5953], ["N", 0.4995, 0.8345, 0.595], ["N", 0.4996, 0.3341, 0.5959], ["N", 0.6658, 0.6678, 0.5956], ["N", 0.8306, 0.9973, 0.5954], ["N", 0.6658, 0.1657, 0.5949], ["N", 0.8351, 0.5, 0.594], ["N", 0.9984, 0.8324, 0.5955], ["N", 0.001, 0.3308, 0.5953], ["Ga", 0.1666, 0.6673, 0.5528], ["Ga", 0.3341, 0.001, 0.5536], ["Ga", 0.1673, 0.1667, 0.5531], ["Ga", 0.3333, 0.4992, 0.5529], ["Ga", 0.5004, 0.8343, 0.5529], ["Ga", 0.4992, 0.333, 0.5532], ["Ga", 0.6665, 0.6671, 0.5531], ["Ga", 0.8328, 0.9994, 0.553], ["Ga", 0.6661, 0.166, 0.5528], ["Ga", 0.8337, 0.5003, 0.5523], ["Ga", 0.9999, 0.8332, 0.5531], ["Ga", 0.0004, 0.3326, 0.553], ["N", 0.0, 0.5, 0.5389], ["N", 0.1667, 0.8333, 0.5389], ["N", 0.0, 0.0, 0.5389], ["N", 0.1667, 0.3333, 0.5389], ["N", 0.3333, 0.6667, 0.5389], ["N", 0.3333, 0.1667, 0.5389], ["N", 0.5, 0.5, 0.5389], ["N", 0.6667, 0.8333, 0.5389], ["N", 0.5, 0.0, 0.5389], ["N", 0.6667, 0.3333, 0.5389], ["N", 0.8333, 0.6667, 0.5389], ["N", 0.8333, 0.1667, 0.5389], ["Ga", 0.0, 0.5, 0.4964], ["Ga", 0.1667, 0.8333, 0.4964], ["Ga", 0.0, 0.0, 0.4964], ["Ga", 0.1667, 0.3333, 0.4964], ["Ga", 0.3333, 0.6667, 0.4964], ["Ga", 0.3333, 0.1667, 0.4964], ["Ga", 0.5, 0.5, 0.4964], ["Ga", 0.6667, 0.8333, 0.4964], ["Ga", 0.5, 0.0, 0.4964], ["Ga", 0.6667, 0.3333, 0.4964], ["Ga", 0.8333, 0.6667, 0.4964], ["Ga", 0.8333, 0.1667, 0.4964], ["N", 0.1667, 0.6667, 0.4825], ["N", 0.3333, 1.0, 0.4825], ["N", 0.1667, 0.1667, 0.4825], ["N", 0.3333, 0.5, 0.4825], ["N", 0.5, 0.8333, 0.4825], ["N", 0.5, 0.3333, 0.4825], ["N", 0.6667, 0.6667, 0.4825], ["N", 0.8333, 1.0, 0.4825], ["N", 0.6667, 0.1667, 0.4825], ["N", 0.8333, 0.5, 0.4825], ["N", 0.0, 0.8333, 0.4825], ["N", 1.0, 0.3333, 0.4825], ["Ga", 0.1667, 0.6667, 0.44], ["Ga", 0.3333, 1.0, 0.44], ["Ga", 0.1667, 0.1667, 0.44], ["Ga", 0.3333, 0.5, 0.44], ["Ga", 0.5, 0.8333, 0.44], ["Ga", 0.5, 0.3333, 0.44], ["Ga", 0.6667, 0.6667, 0.44], ["Ga", 0.8333, 1.0, 0.44], ["Ga", 0.6667, 0.1667, 0.44], ["Ga", 0.8333, 0.5, 0.44], ["Ga", 0.0, 0.8333, 0.44], ["Ga", 1.0, 0.3333, 0.44], ["N", 0.0, 0.5, 0.4261], ["N", 0.1667, 0.8333, 0.4261], ["N", 0.0, 0.0, 0.4261], ["N", 0.1667, 0.3333, 0.4261], ["N", 0.3333, 0.6667, 0.4261], ["N", 0.3333, 0.1667, 0.4261], ["N", 0.5, 0.5, 0.4261], ["N", 0.6667, 0.8333, 0.4261], ["N", 0.5, 0.0, 0.4261], ["N", 0.6667, 0.3333, 0.4261], ["N", 0.8333, 0.6667, 0.4261], ["N", 0.8333, 0.1667, 0.4261], ["Ga", 0.0, 0.5, 0.3836], ["Ga", 0.1667, 0.8333, 0.3836], ["Ga", 0.0, 0.0, 0.3836], ["Ga", 0.1667, 0.3333, 0.3836], ["Ga", 0.3333, 0.6667, 0.3836], ["Ga", 0.3333, 0.1667, 0.3836], ["Ga", 0.5, 0.5, 0.3836], ["Ga", 0.6667, 0.8333, 0.3836], ["Ga", 0.5, 0.0, 0.3836], ["Ga", 0.6667, 0.3333, 0.3836], ["Ga", 0.8333, 0.6667, 0.3836], ["Ga", 0.8333, 0.1667, 0.3836], ["N", 0.1667, 0.6667, 0.3697], ["N", 0.3333, 1.0, 0.3697], ["N", 0.1667, 0.1667, 0.3697], ["N", 0.3333, 0.5, 0.3697], ["N", 0.5, 0.8333, 0.3697], ["N", 0.5, 0.3333, 0.3697], ["N", 0.6667, 0.6667, 0.3697], ["N", 0.8333, 1.0, 0.3697], ["N", 0.6667, 0.1667, 0.3697], ["N", 0.8333, 0.5, 0.3697], ["N", 0.0, 0.8333, 0.3697], ["N", 1.0, 0.3333, 0.3697], ["H", 0.3333, 1.0, 0.3476], ["H", 0.1667, 0.1667, 0.3476], ["H", 0.3333, 0.5, 0.3476], ["H", 0.5, 0.8333, 0.3476], ["H", 0.6667, 0.6667, 0.3476], ["H", 0.6667, 0.1667, 0.3476], ["H", 0.8333, 0.5, 0.3476], ["H", 0.0, 0.8333, 0.3476], ["H", 1.0, 0.3333, 0.3476], ["Ga", 0.9995, 0.5084, 0.0004], ["Ga", 0.1651, 0.8345, 0.0005], ["Ga", 0.0007, 0.0002, 0.0015], ["Ga", 0.1679, 0.3371, 0.9988], ["Ga", 0.3342, 0.6684, 0.9991], ["Ga", 0.3342, 0.1685, 0.0007], ["Ga", 0.4992, 0.4987, 0.9996], ["Ga", 0.6639, 0.8297, 0.0012], ["Ga", 0.5039, 0.9965, 0.9968], ["Ga", 0.6709, 0.3333, 0.0004], ["Ga", 0.8308, 0.6687, 0.9989], ["Ga", 0.8334, 0.1645, 0.0019], ["N", 0.1687, 0.6705, 0.0142], ["N", 0.337, 0.0008, 0.0121], ["N", 0.1673, 0.1705, 0.0143], ["N", 0.3331, 0.5009, 0.0138], ["N", 0.4989, 0.8327, 0.0143], ["N", 0.5031, 0.3326, 0.0136], ["N", 0.6651, 0.664, 0.0145], ["N", 0.8322, 0.9971, 0.0144], ["N", 0.6654, 0.1629, 0.0138], ["N", 0.8334, 0.5035, 0.0141], ["N", 0.9985, 0.8334, 0.0146], ["N", 0.0004, 0.3384, 0.0129], ["Ga", 0.1675, 0.6674, 0.0564], ["Ga", 0.3347, 0.9999, 0.0555], ["Ga", 0.1669, 0.1678, 0.0565], ["Ga", 0.3334, 0.5004, 0.056], ["Ga", 0.4994, 0.8334, 0.0562], ["Ga", 0.5007, 0.3337, 0.0562], ["Ga", 0.6666, 0.666, 0.0564], ["Ga", 0.8329, 0.999, 0.0567], ["Ga", 0.6655, 0.1654, 0.0562], ["Ga", 0.8335, 0.501, 0.0563], ["Ga", 0.9993, 0.8328, 0.0565], ["Ga", 0.0009, 0.3347, 0.056], ["N", 0.0, 0.5, 0.0703], ["N", 0.1667, 0.8333, 0.0703], ["N", 0.0, 0.0, 0.0703], ["N", 0.1667, 0.3333, 0.0703], ["N", 0.3333, 0.6667, 0.0703], ["N", 0.3333, 0.1667, 0.0703], ["N", 0.5, 0.5, 0.0703], ["N", 0.6667, 0.8333, 0.0703], ["N", 0.5, 0.0, 0.0703], ["N", 0.6667, 0.3333, 0.0703], ["N", 0.8333, 0.6667, 0.0703], ["N", 0.8333, 0.1667, 0.0703], ["Ga", 0.0, 0.5, 0.1128], ["Ga", 0.1667, 0.8333, 0.1128], ["Ga", 0.0, 0.0, 0.1128], ["Ga", 0.1667, 0.3333, 0.1128], ["Ga", 0.3333, 0.6667, 0.1128], ["Ga", 0.3333, 0.1667, 0.1128], ["Ga", 0.5, 0.5, 0.1128], ["Ga", 0.6667, 0.8333, 0.1128], ["Ga", 0.5, 0.0, 0.1128], ["Ga", 0.6667, 0.3333, 0.1128], ["Ga", 0.8333, 0.6667, 0.1128], ["Ga", 0.8333, 0.1667, 0.1128], ["N", 0.1667, 0.6667, 0.1267], ["N", 0.3333, 1.0, 0.1267], ["N", 0.1667, 0.1667, 0.1267], ["N", 0.3333, 0.5, 0.1267], ["N", 0.5, 0.8333, 0.1267], ["N", 0.5, 0.3333, 0.1267], ["N", 0.6667, 0.6667, 0.1267], ["N", 0.8333, 1.0, 0.1267], ["N", 0.6667, 0.1667, 0.1267], ["N", 0.8333, 0.5, 0.1267], ["N", 0.0, 0.8333, 0.1267], ["N", 1.0, 0.3333, 0.1267], ["Ga", 0.1667, 0.6667, 0.1692], ["Ga", 0.3333, 1.0, 0.1692], ["Ga", 0.1667, 0.1667, 0.1692], ["Ga", 0.3333, 0.5, 0.1692], ["Ga", 0.5, 0.8333, 0.1692], ["Ga", 0.5, 0.3333, 0.1692], ["Ga", 0.6667, 0.6667, 0.1692], ["Ga", 0.8333, 1.0, 0.1692], ["Ga", 0.6667, 0.1667, 0.1692], ["Ga", 0.8333, 0.5, 0.1692], ["Ga", 0.0, 0.8333, 0.1692], ["Ga", 1.0, 0.3333, 0.1692], ["N", 0.0, 0.5, 0.1831], ["N", 0.1667, 0.8333, 0.1831], ["N", 0.0, 0.0, 0.1831], ["N", 0.1667, 0.3333, 0.1831], ["N", 0.3333, 0.6667, 0.1831], ["N", 0.3333, 0.1667, 0.1831], ["N", 0.5, 0.5, 0.1831], ["N", 0.6667, 0.8333, 0.1831], ["N", 0.5, 0.0, 0.1831], ["N", 0.6667, 0.3333, 0.1831], ["N", 0.8333, 0.6667, 0.1831], ["N", 0.8333, 0.1667, 0.1831], ["Ga", 0.0, 0.5, 0.2256], ["Ga", 0.1667, 0.8333, 0.2256], ["Ga", 0.0, 0.0, 0.2256], ["Ga", 0.1667, 0.3333, 0.2256], ["Ga", 0.3333, 0.6667, 0.2256], ["Ga", 0.3333, 0.1667, 0.2256], ["Ga", 0.5, 0.5, 0.2256], ["Ga", 0.6667, 0.8333, 0.2256], ["Ga", 0.5, 0.0, 0.2256], ["Ga", 0.6667, 0.3333, 0.2256], ["Ga", 0.8333, 0.6667, 0.2256], ["Ga", 0.8333, 0.1667, 0.2256], ["N", 0.1667, 0.6667, 0.2395], ["N", 0.3333, 1.0, 0.2395], ["N", 0.1667, 0.1667, 0.2395], ["N", 0.3333, 0.5, 0.2395], ["N", 0.5, 0.8333, 0.2395], ["N", 0.5, 0.3333, 0.2395], ["N", 0.6667, 0.6667, 0.2395], ["N", 0.8333, 1.0, 0.2395], ["N", 0.6667, 0.1667, 0.2395], ["N", 0.8333, 0.5, 0.2395], ["N", 0.0, 0.8333, 0.2395], ["N", 1.0, 0.3333, 0.2395], ["H", 0.3333, 1.0, 0.2616], ["H", 0.1667, 0.1667, 0.2616], ["H", 0.3333, 0.5, 0.2616], ["H", 0.5, 0.8333, 0.2616], ["H", 0.6667, 0.6667, 0.2616], ["H", 0.6667, 0.1667, 0.2616], ["H", 0.8333, 0.5, 0.2616], ["H", 0.0, 0.8333, 0.2616], ["H", 1.0, 0.3333, 0.2616], ["O", 0.1597, 0.1521, 0.9169], ["N", 0.3261, 0.6668, 0.9573], ["N", 0.3297, 0.9785, 0.7074], ["N", 0.1675, 0.8609, 0.6507], ["Ti", 0.9979, 0.4604, 0.8866], ["O", 0.4882, 0.7894, 0.7022], ["Ti", 0.3403, 0.0094, 0.6661], ["Ti", 0.9903, 0.8295, 0.6632], ["O", 0.4646, 0.872, 0.8942], ["O", 0.3203, 0.0151, 0.9163], ["O", 0.6421, 0.1717, 0.9098], ["O", 0.8219, 0.9937, 0.6925], ["O", 0.6169, 0.271, 0.8051], ["O", 0.5287, 0.9743, 0.9573], ["Ti", 0.0486, 0.1147, 0.8774], ["O", 0.1772, 0.5521, 0.9039], ["Ti", 0.3841, 0.6282, 0.7315], ["Ti", 0.7582, 0.2615, 0.7237], ["N", 0.8253, 0.6538, 0.6505], ["O", 0.8053, 0.9589, 0.7935], ["O", 0.0152, 0.0197, 0.9613], ["O", 0.371, 0.5264, 0.697], ["O", 0.8191, 0.818, 0.7494], ["Ti", 0.4744, 0.043, 0.8969], ["Ti", 0.7691, 0.2385, 0.9383], ["O", 0.9456, 0.3588, 0.9235], ["O", 0.4543, 0.8477, 0.8248], ["Ti", 0.3285, 0.3364, 0.9397], ["Ti", 0.5526, 0.4157, 0.7356], ["Ti", 0.3274, 0.419, 0.866], ["O", 0.7117, 0.5609, 0.7588], ["N", 0.9919, 0.8215, 0.7025], ["N", 0.8162, 0.1518, 0.6505], ["Ti", 0.8594, 0.338, 0.6664], ["O", 0.6956, 0.5716, 0.7053], ["O", 0.7157, 0.3266, 0.962], ["Ti", 0.6558, 0.9954, 0.6719], ["N", 0.1326, 0.295, 0.8636], ["O", 0.6949, 0.3545, 0.6474], ["Ti", 0.1443, 0.8436, 0.726], ["Ti", 0.8512, 0.6829, 0.7295], ["O", 0.8467, 0.1501, 0.9616], ["N", 0.1266, 0.9709, 0.7515], ["O", 0.35, 0.1048, 0.8099], ["N", 0.5089, 0.7522, 0.7647], ["O", 0.0108, 0.9319, 0.8075], ["N", 0.4882, 0.481, 0.9585], ["O", 0.7721, 0.3877, 0.6972], ["Ti", 0.4068, 0.8123, 0.7853], ["O", 0.862, 0.2831, 0.8707], ["O", 0.634, 0.7923, 0.9619], ["N", 0.0036, 0.6616, 0.7412], ["O", 0.3887, 0.6003, 0.8561], ["Ti", 0.4925, 0.7882, 0.8586], ["N", 0.9437, 0.5999, 0.8924], ["Ti", 0.0347, 0.811, 0.8742], ["O", 0.6907, 0.6969, 0.8083], ["Ti", 0.158, 0.5176, 0.9418], ["Ti", 0.975, 0.6916, 0.9392], ["N", 0.2201, 0.6614, 0.7933], ["O", 0.6371, 0.0752, 0.7092], ["O", 0.1313, 0.7934, 0.8395], ["Ti", 0.486, 0.1693, 0.7754], ["O", 0.8621, 0.7483, 0.8586], ["O", 0.3405, 0.65, 0.6472], ["O", 0.1801, 0.3156, 0.6497], ["Ti", 0.8104, 0.352, 0.7857], ["O", 0.8641, 0.2535, 0.8082], ["O", 0.672, 0.5584, 0.9061], ["N", 0.9378, 0.2773, 0.6987], ["O", 0.632, 0.8282, 0.6508], ["N", 0.1658, 0.3461, 0.9558], ["N", 0.284, 0.7521, 0.7401], ["N", 0.1296, 0.0036, 0.8619], ["O", 0.1893, 0.4831, 0.7405], ["N", 0.0615, 0.1667, 0.7582], ["O", 0.9124, 0.3412, 0.752], ["O", 0.3937, 0.2539, 0.7574], ["Ti", 0.6482, 0.6906, 0.7708], ["O", 0.4092, 0.3448, 0.8431], ["Ti", 0.3078, 0.3066, 0.6749], ["Ti", 0.0857, 0.617, 0.8205], ["O", 0.0643, 0.4825, 0.8472], ["Ti", 0.4917, 0.8039, 0.9388], ["Ti", 0.9525, 0.2593, 0.8423], ["O", 0.0328, 0.8561, 0.9135], ["Ti", 0.9629, 0.1283, 0.6759], ["N", 0.6436, 0.2867, 0.7508], ["Ti", 0.8067, 0.8746, 0.8262], ["Ti", 0.6808, 0.4987, 0.6681], ["Ti", 0.0578, 0.2999, 0.7295], ["Ti", 0.63, 0.6359, 0.9383], ["O", 0.1345, 0.8458, 0.9608], ["N", 0.1516, 0.2141, 0.7042], ["N", 0.5036, 0.0027, 0.6526], ["Ti", 0.0014, 0.1528, 0.9399], ["O", 0.9183, 0.0699, 0.847], ["O", 0.5176, 0.5123, 0.6513], ["O", 0.9945, 0.4766, 0.6477], ["N", 0.8241, 0.6713, 0.9574], ["O", 0.9884, 0.9944, 0.6492], ["O", 0.3712, 0.4016, 0.9032], ["Ti", 0.1041, 0.5865, 0.7588], ["Ti", 0.1807, 0.0103, 0.937], ["Ti", 0.5144, 0.2621, 0.8391], ["O", 0.4648, 0.9947, 0.7656], ["O", 0.0278, 0.5642, 0.9601], ["Ti", 0.1781, 0.9754, 0.8255], ["O", 0.671, 0.8448, 0.8533], ["N", 0.336, 0.175, 0.6535], ["Ti", 0.963, 0.9782, 0.7707], ["N", 0.9458, 0.5325, 0.7936], ["O", 0.464, 0.1111, 0.8623], ["O", 0.4636, 0.3413, 0.7017], ["O", 0.5464, 0.7065, 0.9141], ["O", 0.6757, 0.404, 0.8556], ["Ti", 0.7661, 0.5638, 0.8756], ["Ti", 0.2085, 0.1548, 0.7394], ["Ti", 0.4704, 0.6626, 0.6696], ["O", 0.9133, 0.0871, 0.9066], ["O", 0.4808, 0.5314, 0.748], ["O", 0.3142, 0.1734, 0.9605], ["Ti", 0.4399, 0.9178, 0.7246]]}, "definitions": "The barrier for holes is the channel's valence edge less the insulator's, and that for electrons is the insulator's conduction edge less the channel's. By our own rule, the glass's valence edge passes over one filled level for every 20 anions, which in oxides usually puts it 0.2 to 0.7 eV under the highest, and with nitrogen can put it further. Its conduction edge passes over up to as many empty levels that are spread over fewer than ten atoms.", "run_times": ["r²SCAN and HSE06 on the channel's crystal (4 atoms): 11 s on 16 vCPUs (Intel Xeon).", "melt, quench and vibrations of the glass with PET-MAD, 6 runs (107 atoms): 1,959 to 2,448 s each on 4 vCPUs (AMD EPYC).", "r²SCAN relaxation of the glass in the DFT code, 6 runs (107 atoms): 174 to 356 s each on 16 vCPUs (AMD EPYC).", "levels of the glass in the DFT code, once with HSE06 and twice with dielectric-dependent PBE0, 6 runs (107 atoms): 289 to 565 s each on 16 vCPUs (AMD EPYC).", "melt and quench of the insulator on the channel with PET-MAD, 10 runs (291 atoms): 751 to 1,972 s each on 16 vCPUs (AMD EPYC, Intel Xeon).", "r²SCAN relaxation of the stack in the DFT code, 10 runs (381 atoms): 341 to 791 s each on 16 vCPUs (AMD EPYC)."]}